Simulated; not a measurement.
{"formula": "Li2PbO3", "space_group": "C2/c", "property": "infrared spectrum", "method": {"name": "r²SCAN, from the harmonic vibrations at Γ and the Born charges", "program": "dft", "known_error": "In our tests of r²SCAN on 200 measured infrared and Raman lines of 41 crystals, half of the frequencies were within 1.6% and nine in ten within 7%, soft ones worst, but no intensity was compared with a measurement."}, "notes": ["By symmetry, the optical modes are 6Ag + 9Bg, seen in Raman spectra alone; and 8Au + 10Bu, seen in infrared spectra alone.", "Only a few kinds of bond are examined in naming a mode's motion, so it may also stretch others.", "The lines are at their harmonic, transverse frequencies. Stability away from Γ wasn't calculated. Intensities are areas, averaged over directions and for a mole of the formula as it's written. A relative one has the largest as 100, and is null where symmetry forbids the line. Brackets give the direction of the field that is absorbed. Only the main shares of the kinetic energy are given.", "The values leave out spin–orbit coupling.", "The remaining notes are on the crystal's structure and ground state.", "The gap in r²SCAN is typically 20 to 30% too narrow, by our tests."], "caution": "Some of these results are doubtful; see the notes after them.", "values": {"infrared_active_lines": 18, "strongest_line_cm-1": 151, "its_intensity_km_per_mol": 718, "total_intensity_km_per_mol": 4328, "highest_polar_longitudinal_frequency_cm-1": 681, "lines": [{"frequency_cm-1": 80, "symmetry": "Bg", "relative_intensity": null, "raman_active": true, "kinetic_energy": "Pb 73%, Li 23%"}, {"frequency_cm-1": 110, "symmetry": "Bu (⊥ b)", "relative_intensity": 1, "raman_active": false, "kinetic_energy": "O 56%, Li 43%", "motion": "stretches Li–O"}, {"frequency_cm-1": 126, "symmetry": "Bu (⊥ b)", "relative_intensity": 0, "raman_active": false, "kinetic_energy": "O 57%, Li 38%", "motion": "stretches Li–O"}, {"frequency_cm-1": 148, "symmetry": "Ag", "relative_intensity": null, "raman_active": true, "kinetic_energy": "Pb 87%"}, {"frequency_cm-1": 151, "symmetry": "Bu (⊥ b)", "relative_intensity": 100, "raman_active": false, "kinetic_energy": "Li 60%, O 39%", "motion": "stretches Li–O"}, {"frequency_cm-1": 152, "symmetry": "Bg", "relative_intensity": null, "raman_active": true, "kinetic_energy": "Pb 67%, Li 20%"}, {"frequency_cm-1": 158, "symmetry": "Au (∥ b)", "relative_intensity": 43, "raman_active": false, "kinetic_energy": "O 93%"}, {"frequency_cm-1": 191, "symmetry": "Bu (⊥ b)", "relative_intensity": 94, "raman_active": false, "kinetic_energy": "O 83%", "motion": "stretches Li–O"}, {"frequency_cm-1": 201, "symmetry": "Bg", "relative_intensity": null, "raman_active": true, "kinetic_energy": "O 51%, Pb 29%, Li 20%", "motion": "stretches Li–O"}, {"frequency_cm-1": 215, "symmetry": "Au (∥ b)", "relative_intensity": 58, "raman_active": false, "kinetic_energy": "O 85%", "motion": "stretches Li–O"}, {"frequency_cm-1": 221, "symmetry": "Bg", "relative_intensity": null, "raman_active": true, "kinetic_energy": "Li 60%, O 27%", "motion": "stretches Li–O"}, {"frequency_cm-1": 227, "symmetry": "Bu (⊥ b)", "relative_intensity": 17, "raman_active": false, "kinetic_energy": "Li 69%, O 28%", "motion": "stretches Li–O"}, {"frequency_cm-1": 232, "symmetry": "Ag", "relative_intensity": null, "raman_active": true, "kinetic_energy": "Li 51%, O 45%", "motion": "stretches Li–O"}, {"frequency_cm-1": 271, "symmetry": "Au (∥ b)", "relative_intensity": 14, "raman_active": false, "kinetic_energy": "Li 76%, O 17%", "motion": "stretches Li–O"}, {"frequency_cm-1": 277, "symmetry": "Au (∥ b)", "relative_intensity": 13, "raman_active": false, "kinetic_energy": "O 55%, Li 39%", "motion": "stretches Li–O"}, {"frequency_cm-1": 298, "symmetry": "Bg", "relative_intensity": null, "raman_active": true, "kinetic_energy": "Li 95%", "motion": "stretches Li–O"}, {"frequency_cm-1": 312, "symmetry": "Ag", "relative_intensity": null, "raman_active": true, "kinetic_energy": "Li 62%, O 32%", "motion": "stretches Li–O"}, {"frequency_cm-1": 318, "symmetry": "Bu (⊥ b)", "relative_intensity": 21, "raman_active": false, "kinetic_energy": "Li 51%, O 39%"}, {"frequency_cm-1": 328, "symmetry": "Bg", "relative_intensity": null, "raman_active": true, "kinetic_energy": "Li 68%, O 30%", "motion": "stretches Li–O"}, {"frequency_cm-1": 338, "symmetry": "Au (∥ b)", "relative_intensity": 2, "raman_active": false, "kinetic_energy": "O 61%, Li 39%"}, {"frequency_cm-1": 356, "symmetry": "Ag", "relative_intensity": null, "raman_active": true, "kinetic_energy": "Li 63%, O 36%"}, {"frequency_cm-1": 358, "symmetry": "Bu (⊥ b)", "relative_intensity": 24, "raman_active": false, "kinetic_energy": "O 58%, Li 41%"}, {"frequency_cm-1": 365, "symmetry": "Bu (⊥ b)", "relative_intensity": 15, "raman_active": false, "kinetic_energy": "Li 60%, O 32%"}, {"frequency_cm-1": 386, "symmetry": "Ag", "relative_intensity": null, "raman_active": true, "kinetic_energy": "O 88%", "motion": "stretches Pb–O"}, {"frequency_cm-1": 414, "symmetry": "Bg", "relative_intensity": null, "raman_active": true, "kinetic_energy": "Li 88%", "motion": "stretches Li–O"}, {"frequency_cm-1": 435, "symmetry": "Bg", "relative_intensity": null, "raman_active": true, "kinetic_energy": "O 83%, Li 17%", "motion": "stretches Pb–O"}, {"frequency_cm-1": 445, "symmetry": "Bu (⊥ b)", "relative_intensity": 44, "raman_active": false, "kinetic_energy": "O 77%, Li 17%", "motion": "stretches Pb–O"}, {"frequency_cm-1": 448, "symmetry": "Au (∥ b)", "relative_intensity": 32, "raman_active": false, "kinetic_energy": "O 82%, Li 16%", "motion": "stretches Pb–O"}, {"frequency_cm-1": 458, "symmetry": "Au (∥ b)", "relative_intensity": 23, "raman_active": false, "kinetic_energy": "O 91%", "motion": "stretches Pb–O"}, {"frequency_cm-1": 497, "symmetry": "Ag", "relative_intensity": null, "raman_active": true, "kinetic_energy": "O 98%", "motion": "stretches Pb–O"}, {"frequency_cm-1": 516, "symmetry": "Bg", "relative_intensity": null, "raman_active": true, "kinetic_energy": "O 85%", "motion": "stretches Pb–O"}, {"frequency_cm-1": 533, "symmetry": "Bu (⊥ b)", "relative_intensity": 78, "raman_active": false, "kinetic_energy": "O 96%", "motion": "stretches Pb–O"}, {"frequency_cm-1": 629, "symmetry": "Au (∥ b)", "relative_intensity": 23, "raman_active": false, "kinetic_energy": "O 99%", "motion": "stretches Pb–O"}]}, "structure": {"cell": {"a": 5.398, "b": 9.28, "c": 5.464, "beta": 110.57}, "sites": [["Li", "4e", 0, 0.2425, 0.25], ["Li", "4e", 0, 0.9194, 0.25], ["Pb", "4e", 0, 0.5895, 0.25], ["O", "4c", 0.25, 0.25, 0], ["O", "8f", 0.2427, 0.4205, 0.5098]], "relaxed_in": "r²SCAN", "starting_structure": "a calculated one from the Materials Project"}, "ground_state": {"method": "r²SCAN", "program": "dft", "energy_above_hull_meV_per_atom": 0, "magnetic_order": "none"}, "notes_on_the_results": {"notes": ["The second strongest line, at 191 cm⁻¹, is 94% as strong as the strongest, so a small error could make them change places.", "The Born charges, as means over directions and each element's atoms, are 1.15 for Li, 4.28 for Pb and −2.19 for O. A line's dipole needn't follow from the mean Born charges, since their principal values run from −3.88 to −1.53 for O.", "The remaining notes are on the crystal's structure and ground state.", "Learned potentials relaxed some other structures of this formula and put them higher, and DFT didn't calculate them, so one may still be lower."]}, "run_times": {"this_property": ["r²SCAN DFPT Γ-point phonons, permittivity and Born charges with their ground state (12 atoms, 5×5×5 k-mesh, further k-points of its own for the field's response): 98 s on 4 vCPUs (AMD EPYC 9R45)."]}}